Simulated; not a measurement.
{"formula": "Zn4O(AsO4)2", "space_group": "P2_1/c", "property": "point defect", "of": {"defect": "Al on Zn's site", "site": ["Zn", "4e", 0.3986, 0.0207, 0.8453]}, "method": {"name": "r²SCAN supercell at one k-point, searched from several starting structures in PBEsol, corrected for its size, and set against HSE06's band edges", "program": "VASP 6.6.1, with our DFT code for the band edges and the permittivity, and pydefect 0.10.1 for the correction"}, "notes": ["The remaining notes are on the crystal's structure and ground state.", "The gap of an oxide of Zn, Cd, In or tetravalent Sn in r²SCAN is often half the real one."], "caution": "Some of these results are doubtful; see the notes after them.", "structure": {"cell": {"a": 9.798, "b": 8.184, "c": 10.41, "beta": 120.9}, "sites": [["Zn", "4e", 0.0162, 0.1927, 0.0059], ["Zn", "4e", 0.295, 0.7428, 0.9578], ["Zn", "4e", 0.3457, 0.1816, 0.5226], ["Zn", "4e", 0.3986, 0.0207, 0.8453], ["As", "4e", 0.0013, 0.5166, 0.2146], ["As", "4e", 0.3431, 0.5048, 0.7348], ["O", "4e", 0.022, 0.0001, 0.1363], ["O", "4e", 0.055, 0.6572, 0.8867], ["O", "4e", 0.1053, 0.1709, 0.4043], ["O", "4e", 0.1931, 0.5725, 0.2838], ["O", "4e", 0.2604, 0.6631, 0.6154], ["O", "4e", 0.278, 0.1799, 0.1547], ["O", "4e", 0.3246, 0.5244, 0.8869], ["O", "4e", 0.4545, 0.0147, 0.6927], ["O", "4e", 0.4947, 0.1742, 0.0087]], "relaxed_in": "r²SCAN", "starting_structure": "a measured one from the Crystallography Open Database"}, "values": {"host_band_gap_eV": 3.8, "stable_charges": [1, -1], "transition_levels": [{"charges": "+1/-1", "above_valence_band_eV": 3.48, "below_conduction_band_eV": 0.32}], "formation_energy_with_fermi_level_at_valence_band_top_eV": {"+1": -1.99, "-1": 4.97}, "formation_energy_with_fermi_level_in_mid_gap_eV": -0.09, "growth_for_these_energies": {"favours_the_defect": "most", "chemical_potentials_from_elements_at_0_K_eV": {"Al": -6.1, "Zn": -1.67}, "in_equilibrium_with": ["solid Zn₇O₂(AsO₆)(AsO₄) (structure by analogy)", "solid Zn₃(AsO₄)₂ from the Materials Project", "solid ZnAl₂O₄ from the Materials Project", "solid Zn₃As₂O₆ from the Materials Project"]}}, "ground_state": {"method": "r²SCAN", "program": "our DFT code", "energy_above_hull_meV_per_atom": 0, "magnetic_order": "none"}, "notes_on_the_results": {"notes": ["Charges from +1 to −1 were calculated, in a supercell of 120 atoms whose images lie 10.4 Å apart. There, at one mean-value k-point, away from Γ, VASP relaxed 13 defect structures with PBEsol, and then, with r²SCAN, the best at each charge that the defect held. A relaxation stops, often at its first step in the second functional, once it is predicted to gain under 4 meV more in the first or 8 meV in the second, and that gain is counted. One that runs out of steps may have up to 50 meV left. The size correction (after Kumagai and Oba) uses a static permittivity of 8.8 to 14.5 by axis. Of three sites it is on the one that is lowest at a charge of +1, by 0.11 and 0.31 eV in PBEsol. Its other charges were started only there, and on another site its levels may differ. Of the four sites that Zn has, only three were calculated.", "Aligned by the mean electrostatic potential, HSE06's valence-band top lies 0.90 eV below r²SCAN's, and its conduction-band bottom 0.44 eV above r²SCAN's, whose gap is 2.46 eV with the supercell's settings. Unless it is said below, a deep level stays put while those edges move, so its depth changes by that edge's shift.", "The level (+1/−1) takes more than one electron at once (negative U), and there the charge 0 lies 0.28 eV higher by a hydrogen-like estimate.", "At a charge of +1, it has 4 O at 1.74 to 1.82 Å, where Zn had 4 O at 1.93 to 2.08 Å. At a charge of −1, it has 5 O at 1.80 to 2.03 Å, where Zn had 4 O at 1.93 to 2.08 Å, and one O atom has moved 1.1 Å towards the defect's site.", "At a charge of −1 the extra electrons spread widely from each of the search's usual starting structures that settled in PBEsol, whose conduction band lies too low. So four distorted starting structures were relaxed again at a k-point where that band lies 0.78 eV higher. The lowest structure that kept those electrons localised was relaxed in r²SCAN at the usual k-point, and kept them there too.", "O₂ is taken as no richer than at 1000 K and 1 bar, and all else is at 0 K. With the Fermi level less than 1.99 eV above the valence-band top its energy is below zero, so it would form until it had pushed the Fermi level back.", "Only the nearest neighbours are listed, so longer bonds may be left out. HSE06 often makes so wide a gap too narrow, by a few tenths of an eV or, in the widest, by over 2 eV, so levels may lie further from one edge or both than is given, and one just inside the true gap may be missed. The edges' error also passes into the formation energies of charged states, and of those with a shallow or localised carrier.", "Another form of this crystal is 1 meV per atom lower, so this one may be unstable to a distortion that this supercell can't hold."], "on_the_method": {"known_error": "Twenty donors' levels were 0.15 eV from measured ones on average, but the seven deeper than 0.1 eV were 0.4 off and the worst 1.4; formation energies were 0.5 eV off for Schottky and Frenkel pairs, nearly all in halides, and a like calculation of neutral oxygen vacancies was 0.8 eV off."}}, "run_times": {"this_property": ["Our DFT code, r²SCAN single point (60 atoms, 16 k-points): 12 s on 16 vCPUs (AMD EPYC).", "Our DFT code, HSE06 single point with band energies (60 atoms, 20 k-points, bands at 1 k-point): 49 min on 32 vCPUs (AMD EPYC).", "Our DFT code, r²SCAN single point with band energies (60 atoms, 36 k-points, bands at 4 k-points): 19 s on 16 vCPUs (AMD EPYC).", "Our DFT code, r²SCAN DFPT Γ-point phonons, permittivity and Born charges with their ground state (60 atoms, 24 k-points, further k-points of its own for the field's response): 12 min on 16 vCPUs (AMD EPYC).", "pydefect, finite-size charge corrections, 16 runs: 2 to 4 s each on 4 vCPUs (AMD EPYC), summing to 38 s.", "Its runs, timed or not, include those on the perfect crystal, and any on an element, but not those behind its hull of competing phases."]}}